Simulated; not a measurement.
{"formula": "CrTi5(PO4)6", "space_group": "P1", "property": "band gap", "method": {"name": "HSE06, without phonons or spin–orbit coupling", "program": "dft", "known_error": "In our tests on 44 magnetic insulators of 3d metals, HSE06 missed the measured gap, mostly an edge of absorption, by 0.7 eV on average, and was usually too wide."}, "notes": ["The least direct gap is taken within one spin.", "HSE06 can hold up moments and open a false gap in a compound that is really a metal, as many with one d electron or a mixed valence are.", "Coordinates of k are in the reciprocal axes of the conventional cell.", "The remaining notes are on the crystal's structure and ground state.", "r²SCAN+U can choose the wrong magnetic order, or give one to a crystal that really has none.", "With a U, an order of the d orbitals can distort a crystal far more than it really does."], "caution": "Some of these results are doubtful; see the notes after them.", "values": {"band_gap_eV": 1.31, "gap_type": "indirect, but nearly direct", "valence_top_at": "zone-boundary point k = (0.5, 0.5, 0.5)", "conduction_bottom_at": "zone-boundary point k = (0.5, 0, 0)", "least_direct_gap_eV": 1.34, "least_direct_gap_at": "zone-boundary point k = (0.5, 0.5, 0.5)", "sizes_of_the_largest_moments_within_atomic_spheres_μB": {"Cr": 2.39, "Ti": 1.05}}, "structure": {"cell": {"a": 8.419, "b": 8.42, "c": 8.468, "alpha": 61.57, "beta": 61.54, "gamma": 61.69}, "sites": [["Cr", "1a", 0, 0, 0], ["Ti", "1a", 0.143, 0.1436, 0.1448], ["Ti", "1a", 0.2816, 0.2824, 0.2849], ["Ti", "1a", 0.4981, 0.4994, 0.4984], ["Ti", "1a", 0.6403, 0.6402, 0.6414], ["Ti", "1a", 0.782, 0.781, 0.7844], ["P", "1a", 0.0978, 0.6873, 0.3873], ["P", "1a", 0.1819, 0.6026, 0.8915], ["P", "1a", 0.3867, 0.0972, 0.6868], ["P", "1a", 0.6019, 0.8905, 0.1821], ["P", "1a", 0.6876, 0.3862, 0.1004], ["P", "1a", 0.8898, 0.1829, 0.6054], ["O", "1a", 0.0291, 0.6358, 0.8222], ["O", "1a", 0.0471, 0.2016, 0.4066], ["O", "1a", 0.0812, 0.8855, 0.2314], ["O", "1a", 0.1416, 0.7577, 0.9589], ["O", "1a", 0.1446, 0.529, 0.3175], ["O", "1a", 0.199, 0.4035, 0.0498], ["O", "1a", 0.2317, 0.0797, 0.8842], ["O", "1a", 0.251, 0.6491, 0.4583], ["O", "1a", 0.3175, 0.1431, 0.5288], ["O", "1a", 0.3812, 0.5847, 0.735], ["O", "1a", 0.4018, 0.0487, 0.2], ["O", "1a", 0.4582, 0.2511, 0.6476], ["O", "1a", 0.5289, 0.3158, 0.1474], ["O", "1a", 0.5446, 0.899, 0.697], ["O", "1a", 0.5829, 0.7347, 0.3801], ["O", "1a", 0.6353, 0.8221, 0.0291], ["O", "1a", 0.6498, 0.4565, 0.2535], ["O", "1a", 0.6983, 0.5431, 0.9037], ["O", "1a", 0.7331, 0.3826, 0.5868], ["O", "1a", 0.7568, 0.959, 0.142], ["O", "1a", 0.8205, 0.0292, 0.6396], ["O", "1a", 0.8865, 0.2304, 0.0831], ["O", "1a", 0.8999, 0.6971, 0.5449], ["O", "1a", 0.9569, 0.1442, 0.7596]], "relaxed_in": "r²SCAN+U (U = 1 eV on Cr and 1.4 eV on Ti)", "starting_structure": "a calculated one from the Materials Project"}, "ground_state": {"method": "r²SCAN+U", "program": "dft", "energy_above_hull_meV_per_atom": 46, "band_gap_eV": 0.59, "magnetic_order": "ferrimagnetic", "kind_of_order_is_decided_in_this_method": false}, "notes_on_the_results": {"notes": ["Those differ slightly, which adds to the error of any difference between the runs, and can by itself fail a check.", "Both edges belong to the majority spin.", "HSE06's result is from a start with the d or f orbitals filled another way.", "From the usual start a spin shrank or turned over, and the run ended 1 meV per atom higher, with no atom moved.", "The remaining notes are on the crystal's structure and ground state.", "The crystal's structure is within 0.1 Å of space group R3.", "The crystal's relaxation began in space group R3 with 36 atoms in the primitive cell, and didn't keep that symmetry.", "The magnetic order is undecided, since the lowest states are too close to rank with confidence."]}, "run_times": {"this_property": ["HSE06 single point with band energies (36 atoms, 3×3×3 k-mesh, bands at 10 k-points, spin-polarised): 21 min on 32 vCPUs (AMD EPYC).", "PBEsol+U single point, 2 runs (36 atoms, 8 k-points, spin-polarised): 36 to 59 s each on 4 vCPUs (AMD EPYC).", "PBEsol+U search for the lowest filling of the orbitals (36 atoms, 8 k-points, spin-polarised, light settings): 3.4 min on 4 vCPUs (AMD EPYC).", "HSE06 single point with band energies (36 atoms, 3×3×3 k-mesh, bands at 10 k-points, spin-polarised): 3.0 min on 32 vCPUs (AMD EPYC).", "Together these used 13 vCPU-hours."]}}